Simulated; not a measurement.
{"formula": "HgCdOSe", "space_group": "Pca2_1", "property": "electronic permittivity and Born charges", "method": {"name": "HSE06 perturbation theory, with the ions held, on the structure from r²SCAN", "program": "dft", "known_error": "In our tests of HSE06 on 19 crystals without moments, the electronic permittivity was typically 2% from the measured one, and at worst 35% too low."}, "notes": ["HSE06, or a U, can also open a gap in a crystal that is really a metal, and an insulator's response then doesn't apply to it.", "The structure's stability wasn't tested in HSE06.", "The remaining notes are on the crystal's structure and ground state.", "The ground state's two gaps alone don't show whether spin–orbit coupling has inverted the bands."], "caution": "Some of these results are doubtful; see the notes after them.", "values": {"electronic_permittivity": null, "refractive_index": null, "principal_refractive_indices": null, "birefringence": null, "reflectance_below_the_gap": null, "electronic_polarisability_Å3_per_formula_unit": null, "electronic_permittivity_tensor": null, "born_charges_e": null}, "structure": {"cell": {"a": 6.701, "b": 7.968, "c": 6.433}, "sites": [["Hg", "4a", 0.0278, 0.141, 0], ["Cd", "4a", 0.1232, 0.5764, 0.1081], ["O", "4a", 0.0877, 0.5959, 0.4464], ["Se", "4a", 0.0694, 0.1651, 0.4222]], "relaxed_in": "r²SCAN", "starting_structure": "a calculated one from the Open Quantum Materials Database"}, "ground_state": {"method": "r²SCAN", "program": "dft", "energy_above_hull_meV_per_atom": 127, "magnetic_order": "none"}, "notes_on_the_results": {"notes": ["The numbers that follow are only as calculated, and are too unsure to count as results. The response to a field didn't converge with the k-points of our usual mesh, and no finer one was run.", "Electronic permittivity ε∞, with the ions held: 8.57 along a, 7.71 along b and 8.26 along c, with a mean of 8.18. Well below the gap and above the vibrations, the mean gives a refractive index of 2.860, and the birefringence is 0.151.", "Born charges in e, as means over directions: Hg +2.76, Cd +2.67 (principal values +2.42, +2.62 and +2.97), O −3.01 (principal values −3.50, −2.87 and −2.66), Se −2.42 (principal values −2.70, −2.48 and −2.08).", "The crystal has no gap in r²SCAN, and a separate run found one of 0.25 eV in HSE06. Band gap in HSE06, with spin–orbit coupling: 0.16 eV, against 0.25 eV without it. With it the least direct gap is 0.24 eV.", "Where the gap without exact exchange is narrow or closed, as it is here, HSE06's electronic permittivity can be far off.", "The remaining notes are on the crystal's structure and ground state.", "The ground state's bands, in r²SCAN, touch or overlap only slightly, and that functional can close a real gap."]}, "run_times": {"this_property": ["HSE06 single point (16 atoms, 36 k-points): 55 s on 16 vCPUs (Intel Xeon).", "HSE06 DFPT permittivity and Born charges with their ground state (16 atoms, 36 k-points): 40 min on 32 vCPUs (Intel Xeon).", "Together these used 21 vCPU-hours."]}}